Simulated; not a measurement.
{"formula": "CaI2", "space_group": "P-3m1", "property": "relaxed structure and ground state", "method": {"name": "vdW-DF2", "program": "VASP 6.6.1", "in_general": "The crystal is relaxed with density functional theory in VASP, a plane-wave PAW code, using vdW-DF2, a nonlocal van der Waals functional, with spin. DFT starts from a learned potential's guess (PET-MAD or PET-OMat) where that lies near the starting structure, and from the starting structure too where the guess goes far. A few collinear magnetic orders are tried wherever a moment survives, and the relaxation keeps the starting symmetry unless such an order lowers it. All this is at 0 K, for perfectly ordered crystals, without zero-point energy, spin–orbit coupling or a Hubbard U. VASP gives the energies, forces and stresses, and our own optimiser moves the atoms and the cell, with the stress corrected for the finite cutoff.", "caveats": ["Spin–orbit coupling, which is left out, may narrow this gap. In our tests on 207 iodides, pooled over methods from PBE and r²SCAN to hybrids and G₀W₀, it took 0.2 eV off the gap in the median, and up to 0.5."]}, "values": {"volume_Å3_per_atom": 43.63, "density_g_per_cm3": 3.73, "formation_energy_eV_per_atom": -1.742, "band_gap_eV": 3.43, "least_direct_gap_eV": 3.79, "magnetic_order": "none"}, "structure": {"cell": {"a": 4.601, "c": 7.14}, "sites": [["Ca", "1a", 0, 0, 0], ["I", "2d", "1/3", "2/3", 0.251]], "relaxed_in": "vdW-DF2", "starting_structure": "a calculated one from the Materials Project", "before_relaxation": {"space_group": "P-3m1", "cell": {"a": 4.529, "c": 7.21}, "sites": [["Ca", "1a", 0, 0, 0], ["I", "2d", "1/3", "2/3", 0.2443]]}}, "measured": ["Measured at an unlisted temperature: a = 4.480 Å and c = 6.960 Å (Wyckoff, Crystal Structures, volume 1, 1963; COD 9009097). The relaxed volume is 8.2% larger. Only the cell is compared, since that entry's coordinates are uncertain."], "notes_on_the_results": {"notes": ["Relaxed CaI₂: space group P-3m1, 3 atoms in the primitive cell, 43.63 Å³ per atom, 3.73 g/cm³", "Neighbours: Ca has 6 I at 3.20 Å [CaI₆ octahedron]. I has 3 Ca at 3.20 Å.", "The strongest bonds, judged by their lengths, form layers, and the shortest contact between those is I–I at 4.44 Å.", "Formation energy: −1.742 eV per atom, from fcc Ca (space group Fm-3m) and solid I₂ (space group Cmce).", "Magnetism: no moments survive from a start with parallel spins.", "Band gap (vdW-DF2): 3.43 eV, indirect, from Γ to M. The least direct gap is 3.79 eV, at Γ. Spin–orbit coupling, which is left out, may narrow this gap. In our tests on 207 iodides, pooled over methods from PBE and r²SCAN to hybrids and G₀W₀, it took 0.2 eV off the gap in the median, and up to 0.5."]}, "run_times": {"this_calculation": ["VASP, vdW-DF2 single point (3 atoms, 36 k-points, spin-polarised, light settings): 32 s on 16 vCPUs (AMD EPYC).", "The learned potential PET-OMat, finite-difference Hessian to precondition DFT's relaxation, 2 runs (3 atoms): 8 to 11 s each on 4 vCPUs (AMD EPYC).", "VASP, vdW-DF2 relaxation, 2 runs (3 atoms): 62 s (240 k-points, 3 steps) and 64 s (36 k-points, 5 steps) on 16 vCPUs.", "VASP, vdW-DF2 single point with band energies (3 atoms, 100 k-points, bands at 101 k-points): 40 s on 16 vCPUs (AMD EPYC).", "Together these used 54 vCPU-minutes."]}}